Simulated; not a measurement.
{"formula": "Na3SnSiO4(BO3)", "space_group": "P2_1/m", "property": "orbital make-up of the electronic states", "method": {"name": "r²SCAN, with Löwdin's projections of the states", "program": "our DFT code", "known_error": "In our tests on 61 crystals, our DFT code and VASP agreed within 0.05 eV on a centre and 1 point on a share nine times in ten, but another choice of orbitals often changes a share by 10 to 60% of itself, and typically moves a centre by 0.1 eV, or by 0.3 for an early metal's d and 0.7 for a metal's p."}, "notes": ["Our DFT code projects the states on free atoms' orbitals, made orthogonal by Löwdin's method, and our own script averages over energy, so counts and shares are approximate.", "A shell's centre is the mean energy of the middle 80% of its filled states, over all its element's atoms, and its marks are the means around their 10% and 90% points. Its count includes its share of the bonds, so a formally empty shell has one too.", "What a shell has below the lowest energy that is counted, as in the 2s bands of N, O and F, is left out, so its count can be short.", "Energies are from the valence-band top, and states are counted down to −12 eV, or −17 for Sn 5s. A shell may have gaps between its marks, so its centre is a mean and needn't be a level. Weight in a distant band can pull a mark far out, and the centre too.", "The shares of the highest filled and the lowest empty state are means over any states that are degenerate with them. Those within 0.3 eV can differ, since a flatter band nearby can outweigh that state.", "These states are calculated without spin–orbit coupling, which would split Sn 5p.", "The remaining notes are on the crystal's structure and ground state.", "The gap in r²SCAN is typically 20 to 30% too narrow, by our tests."], "caution": "Some of these results are doubtful; see the notes after them.", "values": {"filled_shells": {"Sn 5s": {"electrons_per_atom": 0.6, "centre_eV": -7.03, "lower_mark_eV": -8.2, "upper_mark_eV": -3.6}, "Sn 5p": {"electrons_per_atom": 0.9, "centre_eV": -4.53, "lower_mark_eV": -6.3, "upper_mark_eV": -2.0}, "Si 3p": {"electrons_per_atom": 0.9, "centre_eV": -4.22, "lower_mark_eV": -6.0, "upper_mark_eV": -2.5}, "B 2p": {"electrons_per_atom": 1.1, "centre_eV": -3.54, "lower_mark_eV": -4.9, "upper_mark_eV": -2.4}, "O 2p": {"electrons_per_atom": 5.1, "centre_eV": -2.49, "lower_mark_eV": -5.5, "upper_mark_eV": -0.5}}, "shares_within_0.3_eV_of_the_valence_band_top_percent": {"O 2p": 96, "Sn 5p": 1, "the rest": 3}, "shares_within_0.3_eV_of_the_conduction_band_bottom_percent": {"Sn 5s": 22, "O 2p": 14, "Sn 5p": 2, "the rest": 62}, "shares_of_the_highest_filled_state_percent": {"O 2p": 97, "Sn 5p": 1, "the rest": 2}, "shares_of_the_lowest_empty_state_percent": {"Sn 5s": 21, "O 2p": 11, "Sn 5p": 2, "the rest": 67}}, "structure": {"cell": {"a": 5.281, "b": 6.677, "c": 8.987, "beta": 91.56}, "sites": [["Na", "2e", 0.2337, 0.25, 0.0803], ["Na", "4f", 0.2538, 0.5065, 0.7509], ["Sn", "2e", 0.7831, 0.25, 0.6603], ["Si", "2e", 0.2837, 0.25, 0.4243], ["B", "2e", 0.7214, 0.25, 0.9394], ["O", "2e", 0.1394, 0.25, 0.5811], ["O", "2e", 0.5239, 0.25, 0.8298], ["O", "2e", 0.591, 0.25, 0.4613], ["O", "2e", 0.6814, 0.25, 0.0851], ["O", "2e", 0.9599, 0.25, 0.8746], ["O", "4f", 0.2087, 0.0579, 0.3211]], "relaxed_in": "r²SCAN", "starting_structure": "a calculated one from the Materials Project"}, "ground_state": {"method": "r²SCAN", "program": "our DFT code", "energy_above_hull_meV_per_atom": 0, "magnetic_order": "none"}, "notes_on_the_results": {"notes": ["The rest of the states lies in shells that aren't named, such as most elements' outer s, or in no orbital, as between the atoms. At the conduction-band bottom it is so large that the named shells are a poor description. Most metals' empty p shells aren't projected on, so their neighbours' counts and shares take in part of that weight."]}, "run_times": {"this_property": ["Our DFT code, r²SCAN single point with density of states (26 atoms, 60 k-points, 693-point k-mesh for the density of states): 51 s on 16 vCPUs (Intel Xeon)."]}}